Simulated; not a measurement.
{"property": "binding energies and charge levels of a defect pair", "host": "β-Ga₂O₃", "formula": "Ga2O3", "space_group": "C2/m", "defect": "Mg on a site of Ga next to Si on a site of Ga", "symbol": "Mg_Ga–Si_Ga", "method": "The defects' values and the gaps are calculated by DFT, and not measured. The main ones are the hybrid HSE06's, with PBE0's and r²SCAN's beside them where those were obtained. The program is the DFT code, a plane-wave PAW code, at 420 eV, with one mean-value k-point in each supercell. In every functional the cell is held at r²SCAN's lattice, and the host's sites and the distances between them are r²SCAN's. At each charge r²SCAN relaxed many starts in the small cell (sites, bonds made or broken, spins and random moves), and the best of those in the main cell. HSE06 then relaxed the best few at the charges that might be stable, with further starts where a carrier might settle on one atom. PBE0, whose gap is wider, relaxed HSE06's lowest states again. Charged cells have Kumagai and Oba's correction (Phys. Rev. B 89, 195205), by our own code, with the static permittivity. Band edges are the perfect crystal's in the same functional, a hybrid's from a coarse mesh plus r²SCAN's change to a fine one, and they aren't shifted to the measured gap. As a check of the size, r²SCAN's lowest structures were relaxed again in the large cell. There is no spin–orbit coupling, dispersion term or vibrational energy. Each run's spin is collinear and fixed. Open shells with no net spin were tried only on dangling bonds in a covalent crystal, or where some moments had turned over by themselves. Holes on separate anions were mostly tried only with parallel spins, so their net spin is undecided.", "known_error": "Against 60 measured levels of pairs, most of them in Si and none a deep one in an oxide, this method's HSE06 missed by 0.09 eV on average and by at most 0.42, so close levels or spins may be in the wrong order, and 14 of the 60 came out metastable or at or beyond a band's edge. Against 18 measured binding energies HSE06 missed by 0.21 eV on average and by at most 0.74, nearly always binding too strongly. Other functionals' values weren't checked against measurements. Levels in wide-gap oxides and nitrides are probably less sure, since they move with the share of exact exchange. The large cell moved about 95% of r²SCAN's levels and bindings by 0.09 eV or less, though it tends to move a layered host's further. Searching 61 defects again, with three times the random moves, found a lower state in HSE06 for 5 of them, by 0.2 to 0.5 eV, and at 7 of 183 stable charges.", "definitions": "The two parts are nearest neighbours of their kinds of site, and an interstitial lies beside its partner or on an atom beside it. A binding energy is the separate parts' energy less the pair's, so it's positive where they attract. At a fixed charge the parts share it in the cheapest way that their counted states allow, which may leave a hole (h⁺) or an electron (e⁻) to the crystal. At a given Fermi level each has its own stable charge, and electrons come and go at that level. A neutral defect is the lowest of its neutral state and its charged ones with their carriers given to the crystal, at the band's edge or self-trapped. Each charge has the lowest sites, shape and spin that were found for it, so a level may join states on unlike sites. Levels are thermodynamic. Stable charges, structures and unlabelled values are HSE06's. A level at or just beyond an edge is of a localised state, and may lie inside the real gap, above all where HSE06's is too narrow. Another functional's values are for the same charges, from its own valence band, and may lie outside its own gap. They're left out where no such state was obtained in it, or its lowest isn't counted. A state isn't counted if a carrier has over 30% of its weight spread on the far half of the atoms, so shallow, hydrogen-like levels are missing, and such a donor or acceptor shows as charged across the gap. Nor is one in which the host breaks down at an extreme charge, by joining its anions with more holes than the parts bring or by further atoms leaving their sites, though most that have a milder charge's shape do count, as do most pairs with v_O at +2. Such states weren't searched in full. A state's energy is its cell's less the perfect cell's, with its electrons exchanged at the valence band's top and no reservoir for its atoms. Its nearest atoms are in Å from its middle. An atom's moment is the spin in its share of the cell, which can be a neighbour's dangling bond's. A small v is a vacancy.", "band_gap_eV": {"HSE06": 4.18, "PBE0": 4.9, "r2SCAN": 3.03}, "binding_energies": {"at_fixed_charge": [{"reaction": "Mg_Ga(0) + Si_Ga(+1) → Mg_Ga–Si_Ga(+1)", "binding_eV": {"HSE06": 0.19, "PBE0": 0.19, "r2SCAN": 0.19, "r2SCAN_in_the_large_cell": 0.21}}, {"reaction": "Mg_Ga(-1) + Si_Ga(+1) → Mg_Ga–Si_Ga(0)", "binding_eV": {"HSE06": 0.5, "PBE0": 0.5, "r2SCAN": 0.5, "r2SCAN_in_the_large_cell": 0.5}}], "by_fermi_level_in_HSE06": [{"fermi_level": "the host's own trapped hole's", "reaction": "Mg_Ga(+1) + Si_Ga(+1) + e⁻ → Mg_Ga–Si_Ga(+1)", "binding_eV": {"HSE06": 0.04}}, {"fermi_level": "mid-gap", "reaction": "Mg_Ga(-1) + Si_Ga(+1) → Mg_Ga–Si_Ga(0)", "binding_eV": {"HSE06": 0.5}}, {"fermi_level": "the conduction band's bottom", "reaction": "Mg_Ga(-1) + Si_Ga(+1) → Mg_Ga–Si_Ga(0)", "binding_eV": {"HSE06": 0.5}}], "between_neutral_defects_in_HSE06": {"binding_eV": {"HSE06": 3.9}, "with_their_carriers_in_the_crystal": ["Si_Ga(+1)"]}, "further_apart_in_r2SCAN": {"charge": 0, "about": "Some pairings beyond nearest neighbours, on the nearest pair's kinds of site, each relaxed once at its spin, with no search. A negative energy means that it's bound more strongly.", "pairings": [{"sites_apart_Å": 4.47, "energy_above_the_nearest_pair_eV": {"r2SCAN": 0.2}}]}}, "stable_charges_in_HSE06": [1, 0], "charge_transition_levels": [{"transition": "(+1/0)", "above_valence_band_eV": {"HSE06": 0.48, "PBE0": 0.86, "r2SCAN": -0.08, "r2SCAN_in_the_large_cell": -0.05}, "below_conduction_band_in_HSE06_eV": 3.71}], "parts_alone": {"Mg_Ga": {"stable_charges_in_HSE06": [1, 0, -1], "charge_transition_levels": [{"transition": "(+1/0)", "above_valence_band_eV": {"HSE06": 0.39, "PBE0": 0.77}, "below_conduction_band_in_HSE06_eV": 3.79}, {"transition": "(0/-1)", "above_valence_band_eV": {"HSE06": 0.79, "PBE0": 1.18, "r2SCAN": 0.24, "r2SCAN_in_the_large_cell": 0.24}, "below_conduction_band_in_HSE06_eV": 3.4}]}, "Si_Ga": {"stable_charges_in_HSE06": [1], "charge_transition_levels": []}}, "states": [{"method": "HSE06", "charge": 1, "stable_for_fermi_levels_eV": [0.0, 0.48], "net_spin_μB": 1, "structure": "One Mg lies on a 6-fold site of Ga, with 6 O at 2.00 to 2.14 Å. One Si lies on a 4-fold site of Ga, with 4 O at 1.63 to 1.66 Å. Those two atoms are 3.30 Å apart. Its largest moments, in μB, are 0.88 on O.", "energy_eV": {"HSE06": 5001.789}, "of_which_Kumagai_Oba_correction_eV": 0.07, "nearest_atoms": ["Mg 1.44 -0.72 0.36", "Si -1.44 0.72 -0.36", "O -0.58 -0.65 -0.12", "O -1.86 0.73 -1.96", "O -0.55 2.08 -0.09", "O -2.66 0.73 0.77", "O 1.86 0.78 -0.89", "O 1.32 0.81 1.73", "O 3.40 -0.82 0.99", "O 1.30 -2.38 1.68", "O 1.74 -2.37 -0.97"]}, {"method": "HSE06", "charge": 0, "stable_for_fermi_levels_eV": [0.48, 4.18], "net_spin_μB": 0, "structure": "One Mg lies on a 6-fold site of Ga, with 6 O at 2.01 to 2.14 Å. One Si lies on a 4-fold site of Ga, with 4 O at 1.63 to 1.66 Å. Those two atoms are 3.35 Å apart.", "energy_eV": {"HSE06": 5002.264}, "of_which_Kumagai_Oba_correction_eV": 0, "nearest_atoms": ["Mg 1.46 -0.75 0.33", "Si -1.46 0.75 -0.33", "O -0.60 -0.61 -0.07", "O -1.88 0.76 -1.92", "O -0.57 2.11 -0.06", "O -2.68 0.77 0.80", "O 1.80 -2.33 -0.86", "O 1.85 0.82 -0.87", "O 3.40 -0.76 1.06", "O 1.31 0.83 1.75", "O 1.29 -2.34 1.75"], "next_state_found": {"method": "HSE06", "higher_by_eV": {"HSE06": 0.11}, "net_spin_μB": 0, "structure": "One Mg lies on a 6-fold site of Ga, with 6 O at 1.99 to 2.27 Å. One Si lies on a 4-fold site of Ga, with 4 O at 1.64 to 1.65 Å. Those two atoms are 3.46 Å apart."}}], "search": {"charges_tried": [-2, -1, 0, 1, 2], "r2SCAN_relaxations_in_the_small_cell": 332, "r2SCAN_relaxations_in_the_main_cell": 12, "HSE06_relaxations": 12}, "host_crystal": {"lattice": "relaxed in r²SCAN", "primitive_cell_Å": ["0.0000 3.0389 0.0000", "-1.3883 0.0000 5.6397", "6.1273 -1.5195 0.0024"], "atoms_Å": ["Ga 0.7000 0.0000 1.6630", "Ga 4.0390 1.5195 3.9792", "Ga 3.9246 0.0000 1.0480", "Ga 0.8144 1.5195 4.5941", "O 1.1667 0.0000 3.4363", "O 3.5723 1.5195 2.2059", "O 2.0360 0.0000 0.3591", "O 2.7030 1.5195 5.2830", "O 5.0319 0.0000 4.2674", "O -0.2929 1.5195 1.3748"], "static_permittivity_in_r2SCAN_xx_yy_zz": [10.2, 10.4, 12.2], "supercells": {"small": {"atoms": 80, "nearest_image_Å": 9.5}, "main": {"atoms": 170, "nearest_image_Å": 12.6, "matrix": [[-2, -2, -1], [-4, 1, 0], [1, -1, -2]], "k_point": [0.23, -0.188, -0.083]}, "large": {"atoms": 340, "nearest_image_Å": 16.3}}}, "notes_on_the_results": {"notes_with_values_in_HSE06_unless_they_name_another_method": ["In HSE06 the host traps a hole by itself, 0.24 eV from the band's edge, so a further one that a defect holds no more than 0.05 eV deeper isn't counted."]}, "run_times": ["search of many r²SCAN relaxations, four at a time, in the small cell, 8 runs (80 atoms): 773 to 1,295 s each on 16 vCPUs (AMD EPYC).", "r²SCAN relaxation, in the main cell, 14 runs: 52 to 255 s each on 8 vCPUs (AMD EPYC).", "HSE06 band edges, in the primitive cell (10 atoms): 16 s on 32 vCPUs (AMD EPYC).", "r²SCAN band edges, in the primitive cell, 2 runs (10 atoms): 4 to 44 s each on 32 vCPUs (AMD EPYC).", "HSE06 relaxation, in the main cell, 13 runs: 7 to 21 s each on one H100.", "r²SCAN relaxation, in the large cell: 58 s on 32 vCPUs (AMD EPYC).", "r²SCAN relaxation, in the large cell, 2 runs: 6 to 10 s each on one H100.", "PBE0 relaxation, in the main cell, 4 runs: 7 to 12 s each on one H100.", "PBE0 band edges, in the primitive cell (10 atoms): 13 s on 32 vCPUs (AMD EPYC)."]}